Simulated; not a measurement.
{"title": "Selective deposition: MoO₂Cl₂ [dichlorodioxomolybdenum] on a layer of the inhibitor SiMe₃(NMe₂) [(dimethylamino)trimethylsilane] on bare Cu(110)", "layer": {"each_molecule_binds_by": "SiMe₃(NMe₂) → SiC₅H₁₄N* + ½ H₂", "molecules_in_the_full_cell": 2, "molecules_per_nm2": 1.9, "note": "The layer is taken as given here, whether or not it would form and last at a process's temperature."}, "notation": "A star marks what is bound to the surface, and an inhibitor's group is written as its formula in square brackets.", "series": [{"series": "Selective deposition: MoO₂Cl₂ [dichlorodioxomolybdenum] on a layer of SiMe₃(NMe₂) [(dimethylamino)trimethylsilane] on each surface", "what_changes": "the surface"}, {"series": "Selective deposition: each precursor on a layer of SiMe₃(NMe₂) [(dimethylamino)trimethylsilane] on bare Cu(110)", "what_changes": "the precursor"}, {"series": "Selective deposition: MoO₂Cl₂ [dichlorodioxomolybdenum] on a layer of each inhibitor on bare Cu(110)", "what_changes": "the inhibitor"}], "method": {"slab": "The slab was cut from the bulk crystal, with 6 atomic layers. The lowest 2 are held at the bulk's places. Learned potentials proposed the layer's packing. For this record DFT relaxed all but the 24 held atoms of the slab's 114 (Cu₇₂Si₂C₁₀H₂₈N₂), in a periodic cell of 10.07 by 10.68 Å at 90° (1.08 nm²) that is 25 Å high. Those atoms and that height are the full layer's.", "dft": "Plane-wave PAW DFT, with a cutoff of 540 eV (around which the plane waves fade out), a 2×2 mesh of k-points shifted from Γ by 0.5 and 0.5 of a step, Gaussian smearing of 0.2 eV and a dipole correction. Each gas is one molecule in a box, at the same cutoff. Structures were converged on r²SCAN+rVV10's own forces, to 0.05 eV/Å, or at worst 0.1, unless a doubt says otherwise, by our optimiser, in which a learned potential only chooses the next point. Each energy is then a single point with a search for lower electronic states, magnetic ones included. The values in optB88-vdW and rev-vdW-DF2 are such single points on r²SCAN+rVV10's structures, and not those methods' own minima or saddles.", "search": "The structures were proposed by the potential PET-MAD (PET-MAD-S 1.6, learned from r²SCAN without spin), with D3(BJ) added. For binding, the whole precursor was dropped on the layer from up to 32 starts, and the lowest were briefly annealed with the layer. A reaction's own start counts as bound too, unless the potential's way in to it has a hump that would hinder it. A lower start behind such a hump is noted, or listed as a reaction if it binds by over 1.8 eV. Each search's energies count from the lowest, in DFT, of a few forms of the layer alone, among them any lower one that it had itself made. These reactions were searched, unless a note says otherwise: the sort that is fastest on the clean face and up to two others, at the roomiest places that the layer leaves, and the likeliest of a few sorts of attack on the inhibitor. For each, the precursor was lowered into the layer from up to 32 starts, held with its bonds half made, and annealed. The lowest structures were climbed to saddles, or scanned along those bonds. Where the top was low, the precursor was also drawn back out by stages, to look for a higher point on its way in. DFT then converged the best path's top and its products, but didn't follow the path between them. A saddle has a negative curvature in DFT along the reacting bonds, and may have soft unstable motions besides. Where none was reached, the top is a structure that springs held, without the springs' energy, which can lie above or below the true saddle. Where the way in has a top too, the values are for the one whose free energy at 500 K is estimated to be higher, and each rate takes whichever is higher by its own method and temperature. A second learned potential also annealed some of the best structures, and its structure is used where DFT found that clearly lower. A lower pose or path, or another reaction altogether, may exist.", "states": "All of these are r²SCAN+rVV10's, unless a key names another method. An atom's number is its place in the cell, and a bonded neighbour is any atom within about 1.3 times the sum of the covalent radii, which at a saddle can be a mere contact. Energies count from the surface before the step, with any arriving gas far away. The dipole is the whole cell's, and is positive where its positive end is on top. The room above a site is the mean distance to the inhibitors' nearest heavy atom from points 1.5, 3 and 4.5 Å above it, each counted up to 6 Å. Positions are those of the precursor and the atoms that hold it, with the vacuum along +z.", "rates": "Rates are by transition-state theory, from each named method's energies on r²SCAN+rVV10's structures, with a value for each temperature. The spread is the range of the methods' logarithms. rev-vdW-DF2 and optB88-vdW are close kin, so their agreement shows little. Gases are ideal, with their translation, rigid rotation, symmetry number and spin. Vibrations from the clean face are r²SCAN+rVV10's harmonic ones for the same sort of state without the inhibitor, so they leave out any entropy that crowding takes. Estimated vibrations come from a rule of ours, which turns a gas's rigid motions into soft vibrations and is fitted to calculated ones, so their prefactors are only typical ones. On 919 calculated states, most of them outside that fit, it misses the free energy's thermal part by 12% on average (about 13-fold in a rate at 280 °C), and by far more with bulky ligands, so it's shifted to match a like calculated state where there is one. Every site is taken to cover 0.2 nm², to match the calculated one, to ignore its neighbours and to trap each molecule that strikes it while it's empty. Desorption follows from that by detailed balance. “At once” marks a constant over kT/h, about 10¹³ s⁻¹, where this theory fails and no spread is given. A reaction's rate is how fast an unreacted site is converted for good, if that were its only reaction. A product can fall back until its by-product leaves, or until a further step uses it up, which is assumed to take a second. Only the time that a site spends unreacted is counted, so a rate can exceed that step's. A reaction with no barrier, whose product lies below the bound molecule, is taken straight from the gas, with no wait as that molecule, so its rate is an upper limit. The rate includes the wait for a molecule, so it can't exceed the collisions, and methods that all reach that limit may still differ on the barrier. Tunnelling, other conformers and a weakly bound molecule's free gliding are left out, so the spread isn't the whole error. These are single steps on an ideal face, and not rates of growth."}, "known_errors": ["This method's transition states missed our check against measurements: r²SCAN+rVV10 put 18 of 19, mostly of small molecules on silicon and metals, lower against the gas than experiments do, and was off by 0.38 eV on average (76% of their mean size, or 3.7 decades in a rate at 250 °C), and rev-vdW-DF2 by 0.30 eV (59%). A second check judged r²SCAN+rVV10's mean errors by pass marks that we fixed beforehand. Its measurements are mostly of small molecules, and its desorptions mostly of weakly bound ones, near 200 K. The 55 free-energy barriers to desorption from metals were 22% off, mostly too high, which passes, but is no better than guessing one value for all (rev-vdW-DF2 was 30% off, mostly too low, and misses). Without Au and Ag r²SCAN+rVV10's error is 32%, which would miss. The 31 on bare oxides and graphite were 18% off, which passes (rev-vdW-DF2 was 29% off, and misses). The 20 prefactors of desorption were 1.5 decades off, mostly too high, which only just passes, but is no better than guessing one value for all. The 16 free-energy barriers to a first reaction on metals were 26% off, mostly too low, which misses (rev-vdW-DF2 was 26% off, mostly too low, and misses). The 14 free-energy barriers to a layer's decomposition on metals were 51% off, mostly too high, which misses, and is no better than guessing one value for all (rev-vdW-DF2 was 50% off, and misses). The worst was four times too high, in a perfect layer that left its fragments no free site, and 3 more layers gave no value. The 10 chances that a precursor reacts at a collision were 4.2 decades off, too high in 8, which misses, and is no better than guessing one value for all (rev-vdW-DF2 was 4.0 decades off, too high in 8, and misses). About half of those references are our estimates from the dose that saturates a face, whereas the calculation is for its best site. The 12 chances that H₂ or CH₄ reacts at a collision with a metal were 1.6 decades off, too high in 12, which passes (rev-vdW-DF2 was 1.0 decades off, too high in 10, and passes). The 43 full layers' densities were 27% off, which misses. On metals the outcome was right for 42 of 43 molecules that react on heating, and 18 of 27 that leave whole, which misses. Another 5 of its slowest cases hadn't ended. No rate was checked for a precursor of Mo, Ru or Hf, on a native oxide, or for any precursor on a layer.", "The layer is one packing in a small periodic cell, on an ideal slab, and a missing molecule repeats in every cell. A real layer has a range of gaps, and boundaries and dirt, and can spread aside to make room. A co-reactant can also change it, as by hydrolysing a silane's remaining ligands. So these numbers don't say whether a real film grows. No barrier in a layer has been checked against a measurement.", "Forty cases on layers were searched again, from another seed and with twice the effort. In r²SCAN+rVV10, 76 bound states moved by 0.06 eV on average (5% of the binding), and three were lower by 0.2 to 0.9 eV. 126 reactions' tops moved by 0.15 eV (13% of their mean distance from the gas's level): 12 were lower by 0.2 to 1.3 eV, and 14 higher by 0.2 to 1.0. So the fastest rate at 250 °C moved over a hundredfold on 17 of 75 faces. Both searches share their potentials and their rules for sites, and can miss the same path.", "Outside the rates, energies are electronic ones, extrapolated to no smearing, with no zero-point, thermal or entropy terms and no spin–orbit coupling. They hold for this slab and coverage, and the slab's size wasn't varied for this case.", "These are calculated steps on ideal slabs, and no forecast of whether or where a film grows, even where the methods agree. A rule that we built on such steps called 22 of 50 published cases of selective deposition rightly (44%), where always saying “no selectivity” gets 25."], "on_the_full_layer": {"the_layer_alone": {"room_above_the_roomiest_site_Å": 3.1, "work_function_eV": 3.14, "dipole_e_Å": 0.73}, "binding": {"value": {"quantity": "adsorption energy of the whole precursor, which is negative where it binds", "eV": {"r²SCAN+rVV10": -1.8, "optB88-vdW": -1.51, "rev-vdW-DF2": -1.33}, "agreement": "The slab's 3 methods with dispersion agree on the sign, and span 0.47 eV, or 26% of r²SCAN+rVV10's value."}, "held_by": "bonding of its Mo to an inhibitor's C and bonding of its O to the face's Cu", "shortest_distances_Å": {"its O to the face's Cu": 1.89, "its Mo to an inhibitor's C": 2.18}, "height_of_its_Mo_above_the_undisturbed_layer's_highest_heavy_atom_Å": -1.2, "bader_charge_of_the_bound_molecule_e": -0.64}, "reactions": [{"sort": "scission of its Mo–Cl bond", "equation": "MoO₂Cl₂ → MoO₂Cl* + Cl*"}], "not_searched": ["No further reaction was searched, since in the learned potential the precursor reacts freely with the face itself."], "rates": {"celsius": [250, 400, 550], "gas_pressure_Pa": 10, "log10_collisions_with_a_site_per_second": [4.2, 4.2, 4.1], "the_whole_molecule": {"vibrations": "estimated", "entropy_of_adsorption_J_per_mol_K_at_400_C_and_1_bar": -177, "desorption": {"log10_prefactor_per_second_at_400_C": 17.2, "arrhenius_activation_energy_eV_at_400_C": {"r²SCAN+rVV10": 1.67, "rev-vdW-DF2": 1.2, "optB88-vdW": 1.39}, "log10_rate_constant_per_second": {"r²SCAN+rVV10": [1.0, 4.6, 6.9], "rev-vdW-DF2": [5.5, 8.2, 9.8], "optB88-vdW": [3.8, 6.8, 8.7], "spread": [4.5, 3.6, 2.9]}}, "log10_share_of_sites_taken_if_it_did_not_react": {"r²SCAN+rVV10": [0.0, -0.6, -2.8], "rev-vdW-DF2": [-1.3, -4.0, -5.7], "optB88-vdW": [-0.1, -2.6, -4.5], "spread": [1.3, 3.4, 2.9]}}, "reactions": [{"equation": "MoO₂Cl₂ → MoO₂Cl* + Cl*"}]}}, "on_the_layer_with_one_molecule_missing": {"the_layer_alone": {"room_above_the_roomiest_site_Å": 5.0, "work_function_eV": 3.5, "dipole_e_Å": 0.55}, "binding": {"value": {"quantity": "adsorption energy of the whole precursor, which is negative where it binds", "eV": {"r²SCAN+rVV10": -2.77, "optB88-vdW": -2.01, "rev-vdW-DF2": -1.97}, "agreement": "The slab's 3 methods with dispersion agree on the sign, and span 0.80 eV, or 29% of r²SCAN+rVV10's value."}, "held_by": "bonding of its Mo to the face's Cu, bonding of its Cl to the face's Cu and bonding of its O to the face's Cu", "shortest_distances_Å": {"its O to the face's Cu": 1.95, "its Cl to the face's Cu": 2.25, "its Mo to the face's Cu": 2.54}, "height_of_its_Mo_above_the_undisturbed_layer's_highest_heavy_atom_Å": -2.8, "bader_charge_of_the_bound_molecule_e": -1.22}, "reactions": [{"sort": "scission of its Mo–Cl bond", "equation": "MoO₂Cl₂ → MoO₂Cl* + Cl*", "outcome": "The learned potential found no barrier to the change of bonds, and DFT didn't test that.", "doubts": ["Some of these results are doubtful; see the notes after them."], "values": [{"quantity": "reaction energy with all the products on the surface, from the layer and the gas apart", "eV": {"r²SCAN+rVV10": -3.55, "optB88-vdW": -2.66, "rev-vdW-DF2": -2.63}, "agreement": "The slab's 3 methods with dispersion agree on the sign, and span 0.92 eV, or 26% of r²SCAN+rVV10's value."}], "states": [{"state": "the products on the surface", "energy_eV": -3.55, "lengths_Å": {"Mo94–Cl98": 3.55, "Mo94–Cu68": 2.97, "Cl98–Cu65": 4.27}, "height_of_its_Mo_above_the_undisturbed_layer's_highest_heavy_atom_Å": -2.9, "bonded_neighbours_Å": {"Cu65": "Cl97 2.35, Cu45 2.48, Cu54 2.49, Cu57 2.49, Cu56 2.49, Cu62 2.52, Cu68 2.54, Cu53 2.56, Mo94 2.85", "Cu68": "Cl98 2.29, Cu48 2.46, Cu56 2.47, Cu60 2.49, Cu57 2.51, Cu71 2.53, Cu59 2.53, Cu65 2.54, Mo94 2.97", "Mo94": "O95 1.75, O96 1.76, Cl97 2.40, Cu64 2.57, Cu67 2.64, Cu56 2.68, Cu65 2.85, Cu68 2.97", "Cl98": "Cu71 2.26, Cu68 2.29"}, "bader_charges_e": {"Cu65": 0.11, "Cu68": 0.17, "Mo94": 1.75, "Cl98": -0.59}, "work_function_eV": 4.04, "dipole_e_Å": 0.18}], "positions_Å": {"the products on the surface": "Cu64 -0.09 -0.09 12.18; Cu65 0.00 3.62 12.28; Cu67 2.61 -0.02 12.26; Cu68 2.55 3.58 12.25; Cu71 5.07 3.59 12.26; Mo94 1.12 1.50 13.81; O95 2.63 0.67 14.13; O96 -0.24 0.41 14.08; Cl97 0.24 3.58 14.62; Cl98 3.84 3.75 14.14"}, "notes_on_the_results": {"doubts": ["Its product is a lower form that another search met, perhaps at another place, and no path to that form was searched.", "The search moved inhibitors by up to 2.3 Å across the face, and the energies include that. No barrier to those moves was calculated, so the layer may block more than this shows."]}}, {"sort": "the reaction of a pose as DFT relaxed it", "equation": "MoO₂Cl₂ → its products* (Mo–Cl parted)", "outcome": "A pose that the learned potential had reached from the gas, with springs keeping the precursor whole, reacted as DFT relaxed it. No barrier before that pose was searched for.", "doubts": ["Some of these results are doubtful; see the notes after them."], "values": [{"quantity": "reaction energy with all the products on the surface, from the layer and the gas apart", "eV": {"r²SCAN+rVV10": -3.55, "optB88-vdW": -2.66, "rev-vdW-DF2": -2.63}, "agreement": "The slab's 3 methods with dispersion agree on the sign, and span 0.92 eV, or 26% of r²SCAN+rVV10's value."}], "states": [{"state": "the products on the surface", "energy_eV": -3.55, "height_of_its_Mo_above_the_undisturbed_layer's_highest_heavy_atom_Å": -2.9, "bonded_neighbours_Å": {"Mo94": "O95 1.75, O96 1.76, Cl97 2.40, Cu64 2.57, Cu67 2.64, Cu56 2.68, Cu65 2.85, Cu68 2.97"}, "bader_charges_e": {"Mo94": 1.75}, "work_function_eV": 4.04, "dipole_e_Å": 0.18}], "notes_on_the_results": {"doubts": ["The search moved inhibitors by up to 2.3 Å across the face, and the energies include that. No barrier to those moves was calculated, so the layer may block more than this shows."]}}], "not_searched": ["No further reaction was searched, since in the learned potential the precursor reacts freely with the face itself."], "rates": {"celsius": [250, 400, 550], "gas_pressure_Pa": 10, "log10_collisions_with_a_site_per_second": [4.2, 4.2, 4.1], "the_whole_molecule": {"vibrations": "estimated", "entropy_of_adsorption_J_per_mol_K_at_400_C_and_1_bar": -177, "desorption": {"log10_prefactor_per_second_at_400_C": 17.2, "arrhenius_activation_energy_eV_at_400_C": {"r²SCAN+rVV10": 2.65, "rev-vdW-DF2": 1.84, "optB88-vdW": 1.89}, "log10_rate_constant_per_second": {"r²SCAN+rVV10": [-8.4, -2.7, 0.9], "rev-vdW-DF2": [-0.6, 3.4, 5.9], "optB88-vdW": [-1.0, 3.0, 5.6], "spread": [7.8, 6.1, 5.0]}}, "log10_share_of_sites_taken_if_it_did_not_react": {"r²SCAN+rVV10": [0.0, 0.0, 0.0], "rev-vdW-DF2": [0.0, -0.1, -1.8], "optB88-vdW": [0.0, 0.0, -1.5], "spread": [0.0, 0.1, 1.8]}}, "reactions": [{"equation": "MoO₂Cl₂ → MoO₂Cl* + Cl*", "note": "No barrier was found on the path to its product, so its rate is an upper limit.", "vibrations": "from the clean face and estimated", "log10_chance_that_a_colliding_molecule_reacts_before_it_leaves": {"r²SCAN+rVV10": [0.0, 0.0, 0.0], "rev-vdW-DF2": [0.0, 0.0, -1.8], "optB88-vdW": [0.0, 0.0, -1.7], "spread": [0.0, 0.0, 1.8]}, "log10_rate_per_site_per_second_if_it_were_the_only_reaction": {"r²SCAN+rVV10": [4.2, 4.2, 4.1], "rev-vdW-DF2": [4.2, 4.1, 2.3], "optB88-vdW": [4.2, 4.2, 2.5], "spread": [0.0, 0.1, 1.8]}}, {"equation": "MoO₂Cl₂ → its products* (Mo–Cl parted)", "note": "No barrier was found on the path to its product, so its rate is an upper limit.", "vibrations": "estimated", "log10_rate_per_site_per_second_if_it_were_the_only_reaction": {"r²SCAN+rVV10": [4.2, 4.2, 4.1], "rev-vdW-DF2": [4.2, 4.1, 2.3], "optB88-vdW": [4.2, 4.2, 2.5], "spread": [0.0, 0.1, 1.8]}}]}}, "run_times": ["annealing of the layer with the learned potential PET-MAD and D3(BJ), 2 runs (93 to 114 atoms): 287 to 329 s each on 16 vCPUs (AMD EPYC, Intel Xeon).", "search for the precursor's poses on the layer with the learned potential PET-MAD and D3(BJ), 2 runs (98 to 119 atoms): 510 to 762 s each on 16 vCPUs (Intel Xeon).", "search for the precursor's reaction in the layer with the learned potential PET-MAD and D3(BJ), 2 runs (98 to 119 atoms): 1,812 to 3,009 s each on 16 vCPUs (Intel Xeon).", "r²SCAN+rVV10 relaxation of a molecule in the DFT code, with the learned potential PET-MAD choosing the steps (5 atoms): 22 s on 8 vCPUs (AMD EPYC).", "r²SCAN+rVV10 single point of a molecule in the DFT code, with a search for lower electronic states (5 atoms): 33 s on 8 vCPUs (AMD EPYC).", "r²SCAN+rVV10 relaxation, with the learned potential PET-MAD choosing the steps, 10 runs (93 to 119 atoms): 75 to 605 s each on 16 vCPUs (AMD EPYC, Intel Xeon).", "anneals by molecular dynamics, and relaxations with a learned potential, and not DFT, 2 runs (98 to 119 atoms): 160 to 164 s each on one shared H100.", "r²SCAN+rVV10 single point, with a search for lower electronic states, 9 runs (93 to 119 atoms): 573 to 1,724 s each on 16 vCPUs (AMD EPYC, Intel Xeon).", "r²SCAN+rVV10 held relaxation, with the learned potential PET-MAD choosing the steps, 2 runs (119 atoms): 168 to 909 s each on 16 vCPUs (AMD EPYC, Intel Xeon).", "rev-vdW-DF2 single point, with a search for lower electronic states, 8 runs (93 to 119 atoms): 454 to 1,265 s each on 16 vCPUs (AMD EPYC, Intel Xeon).", "optB88-vdW single point, with a search for lower electronic states, 8 runs (93 to 119 atoms): 291 to 1,238 s each on 16 vCPUs (AMD EPYC, Intel Xeon).", "rev-vdW-DF2 single point of a molecule in the DFT code, with a search for lower electronic states (5 atoms): 16 s on 8 vCPUs (AMD EPYC).", "optB88-vdW single point of a molecule in the DFT code, with a search for lower electronic states (5 atoms): 15 s on 8 vCPUs (AMD EPYC)."]}